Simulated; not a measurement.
{"formula": "YAg2InO4", "space_group": "P-3m1", "property": "lattice thermal conductivity", "of": {"temperature_K": 600}, "method": {"name": "the phonons' Boltzmann equation with three-phonon, four-phonon and isotope scattering, and wave-like tunnelling between branches, on forces from r²SCAN", "program": "The DFT code, phono3py 4.13 and FourPhonon 1.3, with our own scripts for the force constants", "known_error": "In our test of r²SCAN near 300 K on 7 crystals with such strongly damped phonons, it was typically a factor of 1.4 from the measured value, and mostly too low."}, "notes": ["The crystal is taken as perfectly ordered, and any mixing of its elements on one kind of site, as in a solid solution, would usually lower the conductivity, and greatly if their masses differ widely.", "The conductivity is a mean over directions, for the perfect lattice as it is at 0 K, whether or not that survives to this temperature.", "The force constants were fitted to the forces in 108 randomly displaced supercells, with Born charges found by perturbation theory with r²SCAN.", "The strongest bonds set the cubic forces' share, which says little of a loosely held atom.", "The carriers' medians are weighted by the heat that each mode carries, and that of the free path needn't be the product of the other two. These medians follow whichever modes still carry the heat, so more scattering can raise them.", "Branches are counted from the lowest at each wavevector.", "The phonons' mesh has 1,445 wavevectors, and a listed mode's share of the heat is that of all its equivalent wavevectors together. The modes nearest Γ also stand for the longer waves that the mesh misses, so their shares, and those of the lowest frequencies, depend on the mesh. The four-phonon rates are sampled at random, so the lifetime and share of a mode that is scattered mostly that way can be far off.", "Tunnelling between branches is in the conductivity, and is left out of the shares of the heat and of the medians.", "An element's sites are numbered in the order in which the structure lists them.", "Wavevectors q are in the reciprocal axes of the conventional cell.", "The remaining notes are on the crystal's structure and ground state.", "r²SCAN puts Cu's and Ag's filled d levels too high, so such a compound's gap is typically 0.8 to 1.5 eV too narrow, and can close."], "caution": "Some of these results are doubtful; see the notes after them.", "values": {"conductivity_W_per_m_K": 5.4, "conductivity_by_axis_W_per_m_K": {"a": 4.9, "b": 4.9, "c": 6.3}, "isotopically_pure_conductivity_W_per_m_K": 5.4, "conductivity_in_100_nm_grains_W_per_m_K": 4.2, "conductivity_by_axis_within_one_100_nm_grain_W_per_m_K": {"a": 3.8, "b": 3.8, "c": 4.8}, "frequency_below_which_heat_is_carried_in_100_nm_grains_cm-1": {"50%": 100, "90%": 244}, "percent_of_heat_by_the_lowest_three_branches_in_100_nm_grains": 23, "lattice_thermal_diffusivity_mm2_per_s": 2.1, "isochoric_heat_capacity_MJ_per_m3_K": 2.51, "heat_carriers": {"median_free_path_nm": 15, "median_speed_km_per_s": 2.9, "median_lifetime_ps": 5.1, "percent_of_heat_capacity_that_carries_half_the_heat": 2.2}, "frequency_below_which_heat_is_carried_cm-1": {"50%": 77, "90%": 217}, "percent_of_heat_by_frequency_cm-1": {"0 to 50": 36, "50 to 100": 23, "100 to 150": 20, "150 to 200": 8, "200 to 250": 5, "250 to 300": 2, "300 to 350": 0, "over 350": 5}, "percent_of_heat_by_branch": {"1": 16, "2": 11, "3": 6, "4": 3, "5": 16, "6": 6, "7 to 24": 42}, "modes_that_carry_the_most_heat": [{"branch": 1, "at": "q = (1/17, 0, 0)", "equivalent_wavevectors": 6, "frequency_cm-1": 9, "speed_km_per_s": 1.4, "lifetime_ps": 250, "percent_of_heat": 2.5}, {"branch": 2, "at": "q = (0, 1/17, 1/5)", "equivalent_wavevectors": 6, "frequency_cm-1": 27, "speed_km_per_s": 2.9, "lifetime_ps": 56, "percent_of_heat": 2.1}, {"branch": 2, "at": "q = (1/17, 0, 1/5)", "equivalent_wavevectors": 6, "frequency_cm-1": 27, "speed_km_per_s": 2.9, "lifetime_ps": 49, "percent_of_heat": 1.8}, {"branch": 3, "at": "q = (1/17, 0, 0)", "equivalent_wavevectors": 6, "frequency_cm-1": 32, "speed_km_per_s": 4.1, "lifetime_ps": 20, "percent_of_heat": 1.7}, {"branch": 1, "at": "q = (2/17, 1/17, 1/5)", "equivalent_wavevectors": 12, "frequency_cm-1": 38, "speed_km_per_s": 3.2, "lifetime_ps": 24, "percent_of_heat": 1.6}, {"branch": 2, "at": "q = (1/17, 1/17, 1/5)", "equivalent_wavevectors": 12, "frequency_cm-1": 33, "speed_km_per_s": 3.4, "lifetime_ps": 17, "percent_of_heat": 1.4}, {"branch": 2, "at": "q = (1/17, 0, 0)", "equivalent_wavevectors": 6, "frequency_cm-1": 18, "speed_km_per_s": 2.6, "lifetime_ps": 40, "percent_of_heat": 1.4}, {"branch": 1, "at": "q = (2/17, 0, 1/5)", "equivalent_wavevectors": 6, "frequency_cm-1": 35, "speed_km_per_s": 3.8, "lifetime_ps": 26, "percent_of_heat": 1.2}], "heat_capacity_weighted_anharmonic_linewidth_percent_of_frequency": 5.7, "that_linewidth_without_four_phonon_scattering_percent": 2.5, "cubic_forces_at_classical_thermal_displacements_percent_of_harmonic": 29, "four_phonon_percent_of_heat_carrying_phonons_scattering": 25, "tunnelling_percent_of_conductivity": 5}, "structure": {"cell": {"a": 3.399, "c": 12.514}, "sites": [["Ag", "2d", "1/3", "2/3", 0.2523], ["Y", "1a", 0, 0, 0], ["In", "1b", 0, 0, 0.5], ["O", "2d", "1/3", "2/3", 0.0874], ["O", "2d", "1/3", "2/3", 0.4185]], "relaxed_in": "r²SCAN", "starting_structure": "a calculated one from the Open Quantum Materials Database"}, "ground_state": {"method": "r²SCAN", "program": "dft", "energy_above_hull_meV_per_atom": 20, "magnetic_order": "none"}, "notes_on_the_results": {"notes": ["The conductivity would be 57% higher without four-phonon scattering, and unchanged in the relaxation-time approximation. The rise without four-phonon scattering is more than those collisions' share suggests, partly since it rests on modes with little other scattering, which are sampled coarsely.", "Our own correction for the longest sound waves, which phono3py's mesh samples poorly, gives 6% of the conductivity.", "The grains' walls are taken to scatter every phonon. The conductivity in grains includes 0.28 W/(m K) of tunnelling, which was calculated again with the walls' scattering added to the modes' widths. The values by axis within one grain include tunnelling.", "Tunnelling isn't calculated again for the mean values without four-phonon scattering and with one isotope of each element, but is held at 0.28 W/(m K).", "By the fitted force constants, the lowest optical mode at Γ is 30 cm⁻¹, moving the atoms mostly perpendicular to c, with 39% of its kinetic energy on In, 37% on Y and 23% on O (13% on O1 and 10% on O2); and the lowest mode of the waves that double the cell, at A, is 17 cm⁻¹, moving the atoms mostly perpendicular to c, with 55% of its kinetic energy on In, 30% on Ag and 15% on O (15% on O2). Under 40 cm⁻¹ the fit can be off by tens of cm⁻¹, and can hide a weak instability. A mode can be low because its atoms are heavy, so these shares needn't show which atom is held most loosely.", "At 600 K its phonons are strongly damped. Heat then also shifts their frequencies, which is left out, and can change the value by a third or more.", "A separate calculation of its harmonic spectrum, by frozen waves, found no imaginary mode at its own wavevectors."]}, "run_times": {"this_property": ["Drawing of randomly displaced supercells: 1 s on 4 vCPUs (AMD EPYC).", "r²SCAN single point, 80 runs: from 7 s (40 atoms, 12 k-points) to 18 s (40 atoms, 20 k-points) on 16 vCPUs, summing to 15 min.", "r²SCAN single point, 32 runs: from 12 s (24 atoms, 18 k-points) to 30 s (32 atoms, 15 k-points) on 4 vCPUs (AMD EPYC), summing to 10 min.", "r²SCAN DFPT permittivity and Born charges with their ground state (8 atoms, 144 k-points, further k-points of its own for the field's response): 15 s on 16 vCPUs (AMD EPYC).", "phono3py and FourPhonon, phonon Boltzmann transport with three-phonon scattering and randomly sampled four-phonon processes, after a fit of force constants to given forces (8 atoms, 1,445 three-phonon q-points): 5.6 min on 16 vCPUs (AMD EPYC).", "Together these used 6.3 vCPU-hours."]}}